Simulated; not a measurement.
{"formula": "Be2SeS", "space_group": "I-42d", "property": "electronic permittivity and Born charges", "method": {"name": "HSE06 perturbation theory, with the ions held, on the structure from r²SCAN", "program": "dft", "known_error": "In our tests of HSE06 on 19 crystals without moments, the electronic permittivity was typically 2% from the measured one, and at worst 35% too low."}, "notes": ["Those differ slightly, which adds to the error of any difference between the runs, and can by itself fail a check.", "The indices and the reflectance, at normal incidence, hold well below the gap and above the vibrations, and the polarisability is by Clausius and Mossotti's relation. A single permittivity is a mean over directions, and the single index and the reflectance follow from the mean electronic permittivity. The principal indices are listed lowest first, and the birefringence is their spread.", "Tensors have x along a and y in the plane of a and b, and a Born tensor is that of the atom at its site's listed position, with a row for each direction of the field.", "The structure's stability wasn't tested in HSE06.", "The remaining notes are on the crystal's structure and ground state.", "The gap in r²SCAN is typically 20 to 30% too narrow, by our tests."], "caution": "Some of these results are doubtful; see the notes after them.", "values": {"electronic_permittivity": 5.26, "refractive_index": 2.29, "principal_refractive_indices": [2.293, 2.293, 2.294], "birefringence": 0.001, "reflectance_below_the_gap": 0.154, "electronic_polarisability_Å3_per_formula_unit": 8.82, "electronic_permittivity_tensor": [[5.26, 0, 0], [0, 5.26, 0], [0, 0, 5.26]], "born_charges_e": [{"site": "Be", "mean": 1.64, "tensor": [[1.64, 0, 0], [0, 1.64, -0.01], [0, 0.01, 1.63]]}, {"site": "Se", "mean": -1.5, "tensor": [[-1.52, 0, 0], [0, -1.52, 0], [0, 0, -1.46]]}, {"site": "S", "mean": -1.77, "tensor": [[-1.76, -0.01, 0], [0.01, -1.76, 0], [0, 0, -1.8]]}]}, "structure": {"cell": {"a": 5.015, "c": 10.022}, "sites": [["Be", "8d", 0.268, 0.25, 0.125], ["Se", "4a", 0, 0, 0], ["S", "4b", 0, 0, 0.5]], "relaxed_in": "r²SCAN", "starting_structure": "a calculated one from the Alexandria database"}, "ground_state": {"method": "r²SCAN", "program": "dft", "energy_above_hull_meV_per_atom": 10, "magnetic_order": "none"}, "notes_on_the_results": {"notes": ["The field's k-mesh was a little too coarse. So HSE06's response is corrected by two thirds of the change that r²SCAN shows from that mesh to a converged one, since HSE06's electronic permittivity changed by about that share in our tests. Uncorrected, the mean electronic permittivity is 5.22."]}, "run_times": {"this_property": ["HSE06 single point (8 atoms, 16 k-points): 6 s on 16 vCPUs (AMD EPYC).", "HSE06 DFPT permittivity and Born charges with their ground state, 2 runs (8 atoms): 95 s (16 k-points) and 5.2 min (75 k-points) on 16 vCPUs (AMD EPYC).", "r²SCAN DFPT permittivity and Born charges with their ground state (8 atoms, 75 k-points): 37 s on 4 vCPUs (AMD EPYC).", "r²SCAN DFPT permittivity and Born charges with their ground state (8 atoms, 75 k-points, 75-point k-mesh for the density and further k-points of its own for the field's response): 14 s on 4 vCPUs (AMD EPYC).", "Together these used 1.9 vCPU-hours."]}}